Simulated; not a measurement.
{"material": "rutile TiO₂ with 1 Ce for Ti in 8 formula units, stress-free", "wanted": "its energy against competing phases", "series": ["rutile TiO₂ with 1 M for Ti in 8 formula units, stress-free: M changes", "rutile TiO₂ with n times 1 Ce for Ti, in the lowest arrangement found, stress-free: the share changes", "rutile TiO₂ with n times 1 Ce for Ti, with its cations in a quasi-random order, stress-free: the share changes"], "method": "Plane-wave PAW DFT in VASP 6.6.1 (a patched build, r10), at 0 K and without spin, in a neutral periodic cell, Ti₇CeO₁₆. It has a cutoff of 600 eV, mostly the GW potentials, a correction for Pulay stress, and 16 k-points, moved a quarter of a step off Γ. The learned potential PET-MAD searched for distortions from 34 shaken starts, and PBEsol relaxed its lowest 2 minima and went on from the lowest. Each functional relaxed the atoms and the lattice itself, and went on downhill wherever a vibration at Γ was unstable, alone or with a strain, whose stiffness was taken from the learned potential. So only distortions with this cell's period were tried. Each other phase has its own search and relaxations, in a cell and on a k-mesh of its own. The α-PbO₂-type and brookite cells had no test of their vibrations in DFT. HSE06's energies are for the r²SCAN+rVV10 structures, as PBEsol's on a fine k-mesh plus the hybrid's change from it on a coarse one.", "definitions": "A formula unit is that of the undoped host, TiO₂, with its share of any added or missing atoms. Energies have no zero-point or thermal part, and no surfaces. A cell's framework is the bonds of the cations on Ti's sites, up to 1.3 times each one's mean length. The cell counts as its phase while it keeps most of the ideal framework's bonds, gains few others, and keeps roughly its shape, so it may be tilted, distorted, or rebuilt around a dopant. Coordinations are Hoppe's effective ones.", "known_errors": ["Against measurements, where the first method is judged by marks that were set beforehand.", "The enthalpy from undoped rutile to anatase, brookite and α-PbO₂-type TiO₂, in r²SCAN+rVV10, PBEsol, the LDA and HSE06: 3 changes are off by 169%, 287%, 240% and 305% of their mean size (mark 50%); the sign is right in 0, 0, 0 and 0 of 3 (mark 100%). That misses.", "Every method here puts undoped anatase, brookite and α-PbO₂-type TiO₂ below rutile, though all three are measured to lie above it.", "In four cases, finer k-meshes moved these energies by up to 1.5 meV per formula unit (6% of that difference), and HSE06's by up to 4 meV (1% of that one).", "A doped cell is one arrangement, and not an average over them. So the arrangement, and the cell's shape, can decide the sign of a change, and of a trend with the share.", "The learned potential slightly favours polar forms. Of the first 135 cells that were searched again from another seed, two ended lower, by 1 and 4 meV per formula unit. "], "the anatase phase's energy over the rutile one's, in meV per formula unit": {"r²SCAN+rVV10": -3.2, "PBEsol": -58.7, "LDA": -30.8, "HSE06": -96.0, "methods_agree_on_the_sign": "yes"}, "the α-PbO₂-type phase's energy over the rutile one's, in meV per formula unit": {"r²SCAN+rVV10": -76.5, "PBEsol": -56.3, "LDA": -76.2, "HSE06": -48.0, "methods_agree_on_the_sign": "yes"}, "the brookite phase's energy over the rutile one's, in meV per formula unit": {"r²SCAN+rVV10": -45.8, "PBEsol": -60.7, "LDA": -60.1, "HSE06": -67.6, "methods_agree_on_the_sign": "yes"}, "changes": {"from": "rutile TiO₂, stress-free", "the anatase phase's energy over the rutile one's, in meV per formula unit": {"r²SCAN+rVV10": 1.1, "PBEsol": 4.1, "LDA": 3.8, "HSE06": -4.7, "methods_agree_on_the_sign": "no"}, "the α-PbO₂-type phase's energy over the rutile one's, in meV per formula unit": {"r²SCAN+rVV10": -49.9, "PBEsol": -33.9, "LDA": -47.7, "HSE06": -41.8, "methods_agree_on_the_sign": "yes"}, "the brookite phase's energy over the rutile one's, in meV per formula unit": {"r²SCAN+rVV10": -30.1, "PBEsol": -19.4, "LDA": -28.7, "HSE06": -26.8, "methods_agree_on_the_sign": "yes"}}, "each_phase_in_r²SCAN+rVV10": {"rutile": {"space_group": "Cm", "a_b_c_A": [4.676, 4.676, 3.041], "volume_per_formula_unit_A3": 33.23, "mean_bond_A_and_coordination": {"Ti": [1.942, 5.5], "Ce": [2.198, 6.0]}, "framework's_bonds": {"ideal": 48, "lost": 0, "new": 0}, "largest_shift_from_an_ideal_site_A": 0.27, "HSE06_gap_eV": 3.57}, "anatase": {"space_group": "Cmm2", "a_b_c_A": [3.848, 3.769, 10.085], "volume_per_formula_unit_A3": 36.56, "mean_bond_A_and_coordination": {"Ti": [1.94, 5.7], "Ce": [2.206, 5.8]}, "framework's_bonds": {"ideal": 48, "lost": 1, "new": 0}, "largest_shift_from_an_ideal_site_A": 0.57, "HSE06_gap_eV": 3.45}, "α-PbO₂-type": {"space_group": "C2", "a_b_c_A": [4.675, 5.542, 4.948], "volume_per_formula_unit_A3": 32.04, "mean_bond_A_and_coordination": {"Ti": [1.94, 5.4], "Ce": [2.214, 5.8]}, "framework's_bonds": {"ideal": 48, "lost": 0, "new": 2}, "largest_shift_from_an_ideal_site_A": 0.37, "HSE06_gap_eV": 3.83}, "brookite": {"space_group": "P1", "a_b_c_A": [9.458, 5.516, 5.188], "volume_per_formula_unit_A3": 33.82, "mean_bond_A_and_coordination": {"Ti": [1.942, 5.6], "Ce": [2.21, 5.9]}, "framework's_bonds": {"ideal": 48, "lost": 0, "new": 0}, "largest_shift_from_an_ideal_site_A": 0.43, "HSE06_gap_eV": 3.88}}, "notes_on_the_results": {"doubts": ["The α-PbO₂-type cell is partly rebuilt, since its framework has 2 bonds that the ideal phase lacks."]}, "run_times": ["a search with the learned potential PET-MAD, 4 runs (24 atoms): 49 to 138 s each on 16 vCPUs (AMD EPYC, Intel Xeon).", "PBEsol relaxation in VASP, 10 runs (24 atoms): 125 to 1,256 s each on 16 vCPUs (AMD EPYC, Intel Xeon).", "PBEsol forces on displaced atoms in VASP, 12 runs (24 atoms): 725 to 1,737 s each on 16 vCPUs (AMD EPYC, Intel Xeon).", "r²SCAN+rVV10 relaxation in VASP, 5 runs (24 atoms): 345 to 1,509 s each on 16 vCPUs (AMD EPYC).", "PBEsol permittivity and Born charges by perturbation theory in VASP, 3 runs (24 atoms): 617 to 1,110 s each on 16 vCPUs (AMD EPYC, Intel Xeon).", "r²SCAN+rVV10 forces on displaced atoms in VASP, 8 runs (24 atoms): 873 to 1,802 s each on 16 vCPUs (AMD EPYC).", "r²SCAN+rVV10 relaxation under constant forces in VASP, 5 runs (24 atoms): 1,096 to 3,302 s each on 16 vCPUs (AMD EPYC, Intel Xeon).", "r²SCAN+rVV10 levels on a fine mesh in VASP (24 atoms): 663 s on 16 vCPUs (Intel Xeon).", "PBEsol relaxation under constant forces in VASP, 2 runs (24 atoms): 409 to 496 s each on 16 vCPUs (AMD EPYC, Intel Xeon).", "PBEsol levels on a fine mesh in VASP, 5 runs (24 atoms): 348 to 725 s each on 16 vCPUs (AMD EPYC).", "LDA relaxation in VASP, 6 runs (24 atoms): 135 to 1,278 s each on 16 vCPUs (AMD EPYC, Intel Xeon).", "LDA forces on displaced atoms in VASP, 11 runs (24 atoms): 190 to 1,067 s each on 16 vCPUs (AMD EPYC).", "LDA permittivity and Born charges by perturbation theory in VASP (24 atoms): 1,058 s on 16 vCPUs (AMD EPYC).", "LDA relaxation under constant forces in VASP, 2 runs (24 atoms): 702 to 757 s each on 16 vCPUs (AMD EPYC, Intel Xeon).", "LDA levels on a fine mesh in VASP (24 atoms): 405 s on 16 vCPUs (AMD EPYC).", "HSE06 single point in VASP, 4 runs (24 atoms): 642 to 853 s each on 32 vCPUs (AMD EPYC).", "dielectric-dependent hybrid single point in VASP (24 atoms): 696 s on 32 vCPUs (AMD EPYC)."]}